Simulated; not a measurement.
{"formula": "SnBi2Se", "space_group": "P2_1/m", "property": "band gap", "method": {"name": "HSE06, without phonons or spin–orbit coupling, but for the values that name the coupling", "program": "dft", "known_error": "In our tests HSE06 closed several narrow gaps, of up to 0.3 eV, and an optical one of 0.75 eV. A zero can also be false where the real crystal has a lower symmetry."}, "notes": ["The calculation keeps the crystal's symmetry, so it could miss a gap that needs orbitals or charges to order, or atoms to pair."], "structure": {"cell": {"a": 4.536, "b": 4.391, "c": 12.486, "beta": 91.86}, "sites": [["Sn", "2e", 0.1827, 0.25, 0.1162], ["Bi", "2e", 0.7221, 0.25, 0.3524], ["Bi", "2e", 0.7726, 0.25, 0.5961], ["Se", "2e", 0.2258, 0.25, 0.8988]], "relaxed_in": "r²SCAN+rVV10", "starting_structure": "a calculated one from the Alexandria database"}, "values": {"band_gap_eV": 0.0, "band_gap_with_spin_orbit_eV": 0.0}, "ground_state": {"method": "r²SCAN+rVV10", "program": "dft", "energy_above_hull_meV_per_atom": 85, "band_gap_eV": 0.0, "band_gap_with_spin_orbit_eV": 0.0, "magnetic_order": "none"}, "notes_on_the_results": {"notes": ["The valence and conduction bands overlap, by at least 0.42 eV.", "When HSE06 is made self-consistent with spin–orbit coupling, any gap is still under 0.05 eV."]}, "run_times": {"this_property": ["HSE06 single point with band energies (8 atoms, 60 k-points, bands at 13 k-points): 35 s on 16 vCPUs (AMD EPYC).", "HSE06+SOC single point with band energies (8 atoms, 60 k-points, bands at 3 k-points): 2.5 min on 32 vCPUs (AMD EPYC).", "Together these used 89 vCPU-minutes."]}}